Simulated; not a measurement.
{"material": "amorphous La₀.₈Zr₀.₂O₁.₆ on monolayer MoTe₂", "family": "amorphous insulators on monolayer channels", "design": {"channel": "MoTe2", "host": "La", "guest": "Zr", "share": 0.2, "nitrogen": 0}, "what": "one periodic stack of partly crystallised La₀.₈Zr₀.₂O₁.₆ and monolayer MoTe₂, with two interfaces", "formula": "La40Mo12Zr10H8O84Te24", "method": "A stack is periodic, with one perfect trigonal prismatic sheet of 12 formula units between the two faces of a film of the insulator. The film was melted and quenched alone by the learned potential PET-MAD, with every mass set to 25 u, and four hydrogens on each face, which extra anions balance (two H₂O in an oxide). Restraints kept it within 21 Å, the anions apart, and each hydrogen on an anion near its face. That potential, with D3's dispersion, laid the sheet on the film and set the stack's height. Then r²SCAN+rVV10 relaxed its atoms for up to about eight steps at Γ, and r²SCAN at one other k-point lined up the sheet and the film's middle by the potentials at their atoms. The insulator's edges are medians over 6 cells of the glass alone, which PET-MAD quenched and r²SCAN relaxed. They are from PBE0 with 1/ε∞ of exact exchange, in one snapshot of PET-MAD's zero-point and 300 K vibrations. The sheet is cut from the 2H crystal, as r²SCAN+rVV10 relaxes that. Its edges are the free sheet's in HSE06, each moved as spin–orbit coupling moves r²SCAN's. The code is our DFT code, but for the crystal, the spin–orbit shifts and the glass's ε∞, which are VASP's.", "check_against_measurements": {"summary": "This method failed its check, against 20 barriers for holes by photoemission on MoS₂ and WS₂ of one or more layers. A change of insulator was 1.31 eV off (root mean square), where 0.5 was allowed and predicting no change gives 1.28. The values were 1.0 eV off, and the worst, one each of TiO₂ and ZnO, 2.5 eV. Three changes of channel on silica were 0.95 eV off, against 0.57. Six conduction edges by internal photoemission were from 0.4 eV too low to 1.4 eV too high. These figures are from before hydrogen was tethered to the anions in the melt. The channel's gap, which the barrier for electrons subtracts, is unchecked, as are the density, the permittivity and the bonds.", "properties": {}}, "caveats": ["The barriers rest on the dipoles of the film's faces, which the potential and the assumed amount of hydrogen set, and the standard errors leave that out. The potential feels no long-range field, and nothing keeps a film unpolarised. So a stack's barriers are for the film's middle, between faces whose own can differ by 2 eV. An insulator that is grown on a sheet may meet it quite differently, and its screening of the sheet's gap isn't included.", "A stack has a gap if r²SCAN gives it over 0.3 eV at its one k-point. The others are averaged in, and the mean is unsound if they are the majority.", "By our own rule, a cell is partly crystallised if its cations' strongest Bragg peak is over half a perfect crystal's. Glassy ones have 0.15 to 0.4 of it, and some lie between.", "The hybrid's gaps of these glasses can miss those of real films by about 2 eV either way. Silica's is 9.9 eV against a measured 8.9 (Afanas'ev and Stesmans, 2000).", "The quick quench leaves defects in some films, such as molecules of water, or silicon with under four anions."], "this_stack": {"electron_barrier_ev": 3.197, "hole_barrier_ev": 0.905, "r2scan_gap_at_one_k_point_ev": 1.208}, "mean_of_all_stacks": {"electron_barrier_ev": 3.114, "hole_barrier_ev": 0.988, "percent_with_a_gap": 100.0}, "partly_crystallised": true, "strongest_bragg_peak_of_the_cations": 0.504, "closest_pair_across_without_hydrogen": {"atoms": "Te–O", "angstrom": 2.76}, "hydrogens_on_no_anion": 0, "oxygens_with_two_or_more_hydrogens": 0, "quench_ps": 15.3, "structure_from_learned_potential": {"lattice_angstrom": [[12.271, 0.0, 0.0], [-6.135, 10.627, 0.0], [0.0, 0.0, 25.68]], "sites_fractional": [["Mo", 0.1566, 0.6286, 0.077], ["Te", 0.8214, 0.2921, 0.009], ["Te", 0.8236, 0.2934, 0.1487], ["Mo", 0.3234, 0.9603, 0.0787], ["Te", 0.987, 0.624, 0.0081], ["Te", 0.9914, 0.6297, 0.1474], ["Mo", 0.1612, 0.1285, 0.0759], ["Te", 0.8242, 0.7922, 0.0059], ["Te", 0.8216, 0.7929, 0.1452], ["Mo", 0.3264, 0.461, 0.076], ["Te", 0.9913, 0.1265, 0.0055], ["Te", 0.9887, 0.1193, 0.143], ["Mo", 0.4915, 0.7933, 0.076], ["Te", 0.1562, 0.4601, 0.0072], ["Te", 0.1568, 0.4589, 0.144], ["Mo", 0.4882, 0.2929, 0.0787], ["Te", 0.1603, 0.9617, 0.0072], ["Te", 0.1571, 0.962, 0.1482], ["Mo", 0.6551, 0.6275, 0.0758], ["Te", 0.327, 0.2949, 0.0059], ["Te", 0.3218, 0.2949, 0.1475], ["Mo", 0.8204, 0.9572, 0.0747], ["Te", 0.4898, 0.6277, 0.0049], ["Te", 0.4912, 0.6274, 0.1459], ["Mo", 0.6569, 0.1265, 0.0792], ["Te", 0.3239, 0.7947, 0.0072], ["Te", 0.3258, 0.7924, 0.1464], ["Mo", 0.8237, 0.4599, 0.079], ["Te", 0.4911, 0.1264, 0.0098], ["Te", 0.4893, 0.1268, 0.1488], ["Mo", 0.9918, 0.7954, 0.0771], ["Te", 0.6568, 0.4587, 0.0092], ["Te", 0.6557, 0.4626, 0.1474], ["Mo", 0.9879, 0.2911, 0.0767], ["Te", 0.6553, 0.9621, 0.0064], ["Te", 0.6573, 0.9577, 0.147], ["O", 0.3293, 0.961, 0.3704], ["O", 0.0907, 0.1138, 0.7556], ["O", 0.9565, 0.8034, 0.8064], ["O", 0.5697, 0.1629, 0.6321], ["O", 0.3182, 0.6226, 0.8094], ["O", 0.0001, 0.2528, 0.2484], ["O", 0.3234, 0.5756, 0.2497], ["La", 0.4625, 0.6299, 0.4195], ["La", 0.4479, 0.5925, 0.5577], ["O", 0.283, 0.163, 0.2901], ["La", 0.4006, 0.7591, 0.29], ["O", 0.9813, 0.491, 0.792], ["La", 0.1464, 0.4317, 0.7763], ["Zr", 0.6395, 0.4341, 0.4707], ["La", 0.898, 0.0396, 0.7005], ["Zr", 0.5791, 0.9086, 0.5017], ["O", 0.247, 0.3768, 0.4269], ["O", 0.052, 0.1829, 0.6316], ["O", 0.4968, 0.5292, 0.3478], ["O", 0.1373, 0.7838, 0.8999], ["La", 0.783, 0.7505, 0.4872], ["O", 0.5086, 0.3742, 0.695], ["La", 0.1499, 0.4088, 0.6396], ["O", 0.7289, 0.3287, 0.7309], ["O", 0.0037, 0.9384, 0.6709], ["O", 0.3954, 0.6529, 0.6327], ["La", 0.7274, 0.962, 0.3831], ["O", 0.7066, 0.1594, 0.3857], ["La", 0.4843, 0.5768, 0.6941], ["O", 0.7653, 0.9993, 0.481], ["O", 0.2413, 0.9194, 0.4882], ["O", 0.5022, 0.4847, 0.4784], ["La", 0.5801, 0.3527, 0.8805], ["La", 0.3244, 0.2674, 0.7628], ["O", 0.5974, 0.7322, 0.8386], ["Zr", 0.6472, 0.4307, 0.7514], ["O", 0.5865, 0.0813, 0.4913], ["O", 0.4372, 0.939, 0.7933], ["O", 0.8014, 0.4055, 0.4694], ["Zr", 0.3016, 0.0019, 0.2986], ["Zr", 0.3175, 0.7527, 0.7538], ["O", 0.0563, 0.501, 0.2874], ["O", 0.742, 0.5257, 0.8184], ["O", 0.5874, 0.5783, 0.6176], ["O", 0.3729, 0.8784, 0.688], ["O", 0.9712, 0.3729, 0.3997], ["La", 0.594, 0.3912, 0.6117], ["La", 0.4402, 0.0702, 0.5587], ["O", 0.49, 0.4721, 0.8934], ["O", 0.0201, 0.7288, 0.5729], ["La", 0.938, 0.0833, 0.5548], ["O", 0.5809, 0.3654, 0.3933], ["La", 0.9473, 0.5279, 0.7041], ["O", 0.9116, 0.1443, 0.3469], ["O", 0.0998, 0.1158, 0.3786], ["O", 0.8999, 0.2925, 0.5559], ["O", 0.1369, 0.0852, 0.5433], ["O", 0.1149, 0.5461, 0.5862], ["O", 0.2251, 0.0865, 0.8399], ["La", 0.8465, 0.2944, 0.3247], ["O", 0.8487, 0.6942, 0.2779], ["O", 0.6748, 0.0545, 0.7207], ["La", 0.5107, 0.1428, 0.4116], ["La", 0.0406, 0.6899, 0.2952], ["La", 0.9718, 0.6367, 0.8438], ["Zr", 0.1606, 0.4347, 0.2667], ["La", 0.6198, 0.9185, 0.802], ["Zr", 0.0681, 0.2599, 0.3975], ["La", 0.216, 0.7504, 0.6245], ["O", 0.9935, 0.8621, 0.4688], ["O", 0.3238, 0.6308, 0.4854], ["La", 0.2622, 0.7588, 0.4355], ["La", 0.2087, 0.1241, 0.6355], ["O", 0.111, 0.9247, 0.3122], ["O", 0.8004, 0.5985, 0.4289], ["Zr", 0.0937, 0.8971, 0.5379], ["La", 0.5688, 0.8801, 0.6552], ["O", 0.5953, 0.7511, 0.5075], ["O", 0.9714, 0.3414, 0.6954], ["O", 0.8984, 0.8709, 0.5617], ["La", 0.3234, 0.9571, 0.8614], ["O", 0.0656, 0.5874, 0.4722], ["O", 0.7745, 0.5946, 0.7129], ["O", 0.0101, 0.2186, 0.4714], ["O", 0.1836, 0.7846, 0.7918], ["La", 0.3162, 0.2685, 0.502], ["O", 0.6294, 0.8943, 0.2988], ["La", 0.3624, 0.3195, 0.3605], ["La", 0.4975, 0.1011, 0.7225], ["O", 0.9796, 0.2479, 0.8176], ["La", 0.8168, 0.278, 0.8053], ["La", 0.8494, 0.7442, 0.6385], ["O", 0.2636, 0.8358, 0.2686], ["O", 0.6984, 0.7591, 0.3992], ["La", 0.7532, 0.7319, 0.7821], ["O", 0.5162, 0.2714, 0.7932], ["O", 0.4746, 0.889, 0.5675], ["O", 0.3261, 0.6757, 0.3662], ["O", 0.1878, 0.6069, 0.708], ["O", 0.3273, 0.1667, 0.4246], ["O", 0.8096, 0.4361, 0.6273], ["La", 0.8079, 0.2201, 0.4733], ["O", 0.8317, 0.9618, 0.7914], ["La", 0.0145, 0.0879, 0.8341], ["O", 0.8559, 0.4924, 0.3418], ["La", 0.1419, 0.9603, 0.4087], ["O", 0.7744, 0.0326, 0.6187], ["O", 0.5249, 0.5177, 0.7785], ["O", 0.0707, 0.7103, 0.3835], ["Zr", 0.4432, 0.5532, 0.8391], ["La", 0.7862, 0.2289, 0.642], ["La", 0.0732, 0.1013, 0.291], ["O", 0.2356, 0.9555, 0.5977], ["O", 0.5264, 0.2648, 0.5004], ["O", 0.2752, 0.3771, 0.8232], ["O", 0.3008, 0.0866, 0.7139], ["La", 0.7025, 0.5866, 0.3494], ["O", 0.8107, 0.3988, 0.8835], ["O", 0.5022, 0.1399, 0.3057], ["La", 0.9171, 0.5182, 0.5509], ["O", 0.4944, 0.7677, 0.7358], ["O", 0.7336, 0.8126, 0.6928], ["O", 0.4621, 0.1427, 0.8927], ["O", 0.6736, 0.1007, 0.8572], ["O", 0.1756, 0.327, 0.3213], ["La", 0.137, 0.4487, 0.5012], ["Zr", 0.9309, 0.5383, 0.4149], ["O", 0.7304, 0.5426, 0.536], ["O", 0.0488, 0.7347, 0.68], ["O", 0.2526, 0.3965, 0.5562], ["O", 0.3879, 0.2409, 0.5854], ["La", 0.1124, 0.8995, 0.7397], ["O", 0.2762, 0.4004, 0.7068], ["O", 0.5158, 0.8638, 0.4286], ["H", 0.6716, 0.9238, 0.2658], ["H", 0.8352, 0.7284, 0.2463], ["H", 0.9618, 0.2351, 0.2144], ["H", 0.5192, 0.2101, 0.284], ["H", 0.2797, 0.143, 0.8668], ["H", 0.6105, 0.1115, 0.8759], ["H", 0.116, 0.7886, 0.9355], ["H", 0.8315, 0.3649, 0.9133]]}, "structure_after_r2scan": {"lattice_angstrom": [[12.271, 0.0, 0.0], [-6.135, 10.627, 0.0], [0.0, 0.0, 25.68]], "sites_fractional": [["Mo", 0.1712, 0.6209, 0.0761], ["Te", 0.8363, 0.2756, 0.0058], ["Te", 0.8362, 0.2782, 0.1475], ["Mo", 0.3498, 0.945, 0.0762], ["Te", 0.0031, 0.6081, 0.0043], ["Te", 0.0048, 0.6131, 0.1478], ["Mo", 0.1741, 0.1245, 0.0749], ["Te", 0.8386, 0.7767, 0.002], ["Te", 0.8377, 0.7783, 0.1457], ["Mo", 0.3516, 0.4457, 0.0753], ["Te", 0.0058, 0.1127, 0.0028], ["Te", 0.0044, 0.1063, 0.1452], ["Mo", 0.4949, 0.766, 0.0763], ["Te", 0.173, 0.4449, 0.0094], ["Te", 0.1727, 0.4438, 0.1403], ["Mo", 0.4933, 0.2647, 0.0757], ["Te", 0.175, 0.9491, 0.011], ["Te", 0.1725, 0.9468, 0.1412], ["Mo", 0.6703, 0.6215, 0.0746], ["Te", 0.341, 0.2798, 0.0021], ["Te", 0.3391, 0.2786, 0.148], ["Mo", 0.8473, 0.9432, 0.0737], ["Te", 0.5046, 0.6123, 0.0021], ["Te", 0.5064, 0.6107, 0.1485], ["Mo", 0.6704, 0.1183, 0.0775], ["Te", 0.3388, 0.7772, 0.0041], ["Te", 0.339, 0.7778, 0.1476], ["Mo", 0.8466, 0.4449, 0.0767], ["Te", 0.5073, 0.1095, 0.0038], ["Te", 0.5036, 0.1098, 0.149], ["Mo", 0.9956, 0.7686, 0.075], ["Te", 0.6704, 0.4434, 0.0108], ["Te", 0.6687, 0.4445, 0.142], ["Mo", 0.9956, 0.2677, 0.0758], ["Te", 0.669, 0.9433, 0.0092], ["Te", 0.6725, 0.942, 0.142], ["O", 0.3209, 0.9567, 0.368], ["O", 0.0895, 0.1251, 0.7551], ["O", 0.9571, 0.8107, 0.8087], ["O", 0.5682, 0.1623, 0.6319], ["O", 0.3153, 0.6251, 0.8106], ["O", 0.0095, 0.2612, 0.2461], ["O", 0.3196, 0.5903, 0.2443], ["La", 0.4544, 0.6279, 0.4188], ["La", 0.4466, 0.5995, 0.5587], ["O", 0.2732, 0.1649, 0.2858], ["La", 0.3923, 0.7685, 0.2923], ["O", 0.9788, 0.493, 0.7953], ["La", 0.141, 0.4307, 0.7784], ["Zr", 0.6353, 0.4354, 0.4698], ["La", 0.8941, 0.043, 0.7006], ["Zr", 0.5718, 0.9095, 0.4996], ["O", 0.2467, 0.3824, 0.4278], ["O", 0.0477, 0.1868, 0.6311], ["O", 0.4881, 0.529, 0.3458], ["O", 0.1494, 0.7925, 0.9035], ["La", 0.7784, 0.7514, 0.4867], ["O", 0.5065, 0.3706, 0.6971], ["La", 0.1519, 0.4151, 0.6415], ["O", 0.7272, 0.3314, 0.7333], ["O", 0.9993, 0.9412, 0.6724], ["O", 0.3937, 0.6558, 0.6345], ["La", 0.7202, 0.9631, 0.3817], ["O", 0.7031, 0.1605, 0.3836], ["La", 0.4875, 0.5859, 0.6959], ["O", 0.7583, 0.0011, 0.4794], ["O", 0.236, 0.921, 0.4878], ["O", 0.5009, 0.4894, 0.4767], ["La", 0.5767, 0.3646, 0.8804], ["La", 0.323, 0.2727, 0.7635], ["O", 0.5934, 0.7365, 0.839], ["Zr", 0.6456, 0.4337, 0.7528], ["O", 0.5807, 0.0825, 0.4896], ["O", 0.4304, 0.9416, 0.7936], ["O", 0.7967, 0.407, 0.4683], ["Zr", 0.2901, 0.0047, 0.2976], ["Zr", 0.3133, 0.7547, 0.7544], ["O", 0.0517, 0.5059, 0.283], ["O", 0.7423, 0.5289, 0.8198], ["O", 0.5833, 0.5801, 0.6186], ["O", 0.3651, 0.88, 0.6892], ["O", 0.9695, 0.377, 0.3993], ["La", 0.592, 0.3951, 0.6126], ["La", 0.4364, 0.0732, 0.5581], ["O", 0.4881, 0.4859, 0.8988], ["O", 0.0173, 0.7319, 0.5721], ["La", 0.9341, 0.085, 0.5544], ["O", 0.5775, 0.3682, 0.3923], ["La", 0.9455, 0.5295, 0.7057], ["O", 0.9119, 0.1444, 0.3468], ["O", 0.1071, 0.1286, 0.3789], ["O", 0.8933, 0.2954, 0.5551], ["O", 0.1344, 0.0896, 0.5426], ["O", 0.111, 0.5481, 0.5872], ["O", 0.2215, 0.0929, 0.8425], ["La", 0.8475, 0.2993, 0.3251], ["O", 0.838, 0.6857, 0.2754], ["O", 0.6713, 0.0568, 0.7219], ["La", 0.5048, 0.1413, 0.4104], ["La", 0.0333, 0.6922, 0.2961], ["La", 0.98, 0.6485, 0.8442], ["Zr", 0.1634, 0.445, 0.2673], ["La", 0.6175, 0.9253, 0.8019], ["Zr", 0.0692, 0.2676, 0.3985], ["La", 0.2114, 0.7544, 0.6242], ["O", 0.9897, 0.8686, 0.4682], ["O", 0.3198, 0.636, 0.485], ["La", 0.2544, 0.7597, 0.4354], ["La", 0.2059, 0.1292, 0.6352], ["O", 0.1002, 0.9264, 0.3118], ["O", 0.7961, 0.6006, 0.4282], ["Zr", 0.0893, 0.9006, 0.5376], ["La", 0.5647, 0.886, 0.6551], ["O", 0.5915, 0.7543, 0.5062], ["O", 0.9708, 0.344, 0.697], ["O", 0.8963, 0.873, 0.5616], ["La", 0.3261, 0.9713, 0.8602], ["O", 0.0598, 0.5881, 0.4717], ["O", 0.7666, 0.5953, 0.714], ["O", 0.0076, 0.2229, 0.4714], ["O", 0.1764, 0.7831, 0.793], ["La", 0.3139, 0.2727, 0.5023], ["O", 0.6215, 0.8997, 0.2961], ["La", 0.3581, 0.319, 0.3597], ["La", 0.4958, 0.1077, 0.7216], ["O", 0.9719, 0.2515, 0.8218], ["La", 0.8108, 0.2853, 0.8102], ["La", 0.8479, 0.7458, 0.6391], ["O", 0.2573, 0.8447, 0.263], ["O", 0.6921, 0.7603, 0.3969], ["La", 0.7519, 0.7357, 0.7841], ["O", 0.5157, 0.2716, 0.797], ["O", 0.47, 0.8896, 0.5663], ["O", 0.3112, 0.6703, 0.3642], ["O", 0.1837, 0.6085, 0.7095], ["O", 0.3254, 0.1677, 0.424], ["O", 0.8076, 0.4408, 0.6285], ["La", 0.8034, 0.2219, 0.4723], ["O", 0.8277, 0.964, 0.7917], ["La", 0.0125, 0.0909, 0.8334], ["O", 0.8534, 0.4958, 0.3405], ["La", 0.1396, 0.9651, 0.4089], ["O", 0.7694, 0.0344, 0.6185], ["O", 0.5224, 0.5163, 0.7819], ["O", 0.0644, 0.7122, 0.3831], ["Zr", 0.4387, 0.5581, 0.8399], ["La", 0.7869, 0.2335, 0.6416], ["La", 0.0635, 0.1052, 0.2931], ["O", 0.2313, 0.9592, 0.5973], ["O", 0.5225, 0.2677, 0.4999], ["O", 0.2739, 0.3803, 0.8261], ["O", 0.2971, 0.0906, 0.7155], ["La", 0.6946, 0.5871, 0.3493], ["O", 0.8028, 0.4036, 0.8893], ["O", 0.4884, 0.1424, 0.3061], ["La", 0.9124, 0.5201, 0.5507], ["O", 0.4903, 0.7726, 0.737], ["O", 0.7265, 0.8125, 0.6937], ["O", 0.4513, 0.1525, 0.9046], ["O", 0.6577, 0.1022, 0.8606], ["O", 0.1746, 0.3392, 0.3228], ["La", 0.1341, 0.4523, 0.5029], ["Zr", 0.9259, 0.5399, 0.4144], ["O", 0.7263, 0.5442, 0.5356], ["O", 0.0425, 0.7363, 0.6803], ["O", 0.2531, 0.4025, 0.5569], ["O", 0.3864, 0.2439, 0.5858], ["La", 0.1113, 0.9033, 0.7394], ["O", 0.2771, 0.4068, 0.7089], ["O", 0.5094, 0.8657, 0.4259], ["H", 0.6637, 0.9323, 0.2633], ["H", 0.8301, 0.7395, 0.2503], ["H", 0.9649, 0.2493, 0.2138], ["H", 0.5147, 0.2175, 0.2858], ["H", 0.2739, 0.1524, 0.8691], ["H", 0.6011, 0.1188, 0.8811], ["H", 0.1208, 0.822, 0.9324], ["H", 0.8242, 0.3668, 0.918]]}, "definitions": "The barrier for holes is the channel's valence edge less the insulator's, and that for electrons is the insulator's conduction edge less the channel's. By our own rule, the glass's valence edge passes over one filled level for every 20 anions, which in oxides usually puts it 0.2 to 0.7 eV under the highest, and with nitrogen can put it further. Its conduction edge passes over up to as many empty levels that are spread over fewer than ten atoms.", "run_times": ["r²SCAN and HSE06 on the channel in our DFT code, 2 runs (3 to 12 atoms): 17 to 235 s each on 16 vCPUs (AMD EPYC, Intel Xeon).", "melt, quench and vibrations of the glass with PET-MAD, 6 runs (91 atoms): 1,679 to 1,784 s each on 4 vCPUs (AMD EPYC).", "r²SCAN relaxation of the glass in our DFT code, 6 runs (91 atoms): 136 to 759 s each on 16 vCPUs (AMD EPYC, Intel Xeon).", "levels of the glass in our DFT code, once with HSE06 and twice with dielectric-dependent PBE0, 6 runs (91 atoms): 269 to 463 s each on 16 vCPUs (AMD EPYC, Intel Xeon).", "melt and quench of the film with PET-MAD, 16 runs (142 atoms): 1,518 to 3,290 s each on 4 vCPUs (AMD EPYC).", "relaxation of the sheet on the film with PET-MAD and D3, 16 runs (178 atoms): 499 to 739 s each on 4 vCPUs (AMD EPYC).", "r²SCAN+rVV10 relaxation of the stack in our DFT code, 16 runs (178 atoms): 115 to 653 s each on 16 vCPUs (AMD EPYC, Intel Xeon)."]}